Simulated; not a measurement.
{"fragment": "SiH4", "formula": "SiH4", "covered_by": "F*, 8 in the cell, or 5.1 a nm²", "face": "PtSi(011)", "about": "Part of a network of reactions for the thermal atomic layer deposition of PtSi on itself. The slab was cut from the crystal at rev-vdW-DF2's lattice (a = 5.657, b = 3.626, c = 5.967 Å), and is 8.2 Å thick, with its lowest 50% of atoms held and Si outermost. In rev-vdW-DF2 it had the lowest surface energy of 37 endings of 9 low-index faces that aren't polar, each in its smallest cell, at chemical potentials midway between those of the film's equilibria with its two neighbouring solids. In rev-vdW-DF2's tests of this slab with Cl, CO and an adatom, a finer k-mesh than the energies' moved an energy of adsorption by up to 0.02 eV (1.4%), and more held layers by 0.11 eV (9.7%), where the percentages are of those energies' mean size.", "method": "Plane-wave PAW DFT in our DFT code. rev-vdW-DF2 made the structures and vibrations, from starts that learned potentials proposed, and r²SCAN+rVV10, optB88-vdW and RPBE are single points on those structures. optB88-vdW is close kin to rev-vdW-DF2, so their agreement shows little. RPBE has no dispersion, so it binds large fragments too weakly, to the slab and to each other. A star marks what is adsorbed. Energies are electronic, with no zero-point energy unless they say so. PET-MAD ran with D3 dispersion. The slab is Pt48Si48, with its lowest 48 atoms held, in a cell of 1.58 nm² by 25 Å, with a dipole correction. Its k-mesh is 2×2 shifted for structures and 2×2 shifted for energies, which are extrapolated from a Gaussian smearing of 0.2 eV. Each energy had a search for lower electronic states. rev-vdW-DF2's also tested for a magnet, and the other methods have spin only where it found one. In a bond or a structure the slab's atoms are marked (s) and the layer's (l), and z is from the slab's highest atom under the layer alone. Atoms count as bonded within 1.22 times the sum of their covalent radii plus 0.1 Å, and hollows of different stacking aren't told apart. Wavenumbers are with the slab held still, so by the reduced mass the stretch of a bond to one of its atoms is too low, by up to about half where that atom is much the lighter. The layer is held still too, so the stretch of a heavy atom's bond to one of its light atoms can be several times too low. The layer's copies are spectators, and whatever the equation names is added to them. Every structure has that same count, which stay whole on the slab but are arranged anew, and its energy is taken against the layer alone, as its own search arranged it, which needn't be the lowest way. What is added can squeeze the spectators into the rest of a small cell, which can cost more than on a wide face at this coverage. Only a metal atom that is added, bare or in a complex, may bond to spectators, and not if one of its ligands is their like. Any other bond to one counts as another species, and so as another step. Whether such a layer would form, or last at a process's temperature, isn't tested here.", "the_layer_alone_in_rev-vdW-DF2": {"copies_by_their_bonds": {"F to 1 Si": 8}}, "known_errors": ["Against 9 binding energies of H, O and small molecules on Ru, Rh and Ir, derived from measurements, the mean absolute error was 0.33 eV (29% of the mean size) in rev-vdW-DF2, 0.49 (43%) in r²SCAN+rVV10, 0.33 (29%) in optB88-vdW and 0.29 (25%) in RPBE. In rev-vdW-DF2, all of them were too strong. RPBE's error is mostly that of NH₃ and two alkanes, which it binds too weakly or not at all. In rev-vdW-DF2, 7 differences between them of over 0.2 eV (0.61 on average) were 25% off, and 100% had the right sign. So rev-vdW-DF2 missed our pass mark (0.2 eV and 25%, with differences under 50% off and 85% right in sign). Trends between faces are barely tested. No measured case had a halogen, a precursor or a large ligand, or was on Mo or a compound.", "That check is of clean faces. Among spectators only two values were checked, water's binding among O on Ru and CO's barrier to burning among O on Rh (with 0.44 of a layer, against the measured 0.5), and the mean absolute error was 0.18 eV (20% of the mean size) in rev-vdW-DF2, 0.33 (37%) in r²SCAN+rVV10, 0.18 (21%) in optB88-vdW and 0.27 (30%) in RPBE. These are too few for a pass.", "A lower arrangement may exist. A fragment that is no step's reactant has seldom had such a start.", "Of 161 random states and tops on covered faces, a search twice as long from another seed found one lower by over 0.1 eV for 29 (18%), by 1.12 eV at most, and only a higher one for 25. It found one for 1 of the 2 that had none.", "In 14 random cases with no spin in the narrower cells, VASP's r²SCAN+rVV10 gave the saddles' heights over their two ends within 0.008 eV of this program's on average (1.0% of their mean size), and 0.04 eV at worst."], "search": "The learned potential PET-MAD relaxed 56 starts, and then 32 changes to the lowest. The starts brought the free molecule down onto the layer or into a hole in it, or took its poses from the clean face, so a lower form may lie behind a barrier. Some were set aside, as one of the slab's atoms left its site (18 starts); a spectator rose out of contact with the slab (12 starts). Another learned potential relaxed the lowest again. DFT relaxed 4 of the proposed structures.", "reaction": "SiH4(g) → SiH4*", "its_energy_eV": {"covered": {"rev-vdW-DF2": -0.25, "r²SCAN+rVV10": -0.3, "optB88-vdW": -0.3, "RPBE": 0.29, "range": "0.59 eV, 207% of their mean size (0.05 eV without RPBE)", "signs": "differ, but only by RPBE's"}, "clean": {"rev-vdW-DF2": -0.22, "r²SCAN+rVV10": -0.24, "optB88-vdW": -0.28, "RPBE": 0.13}}, "rise_from_the_clean_face_eV": {"rev-vdW-DF2": -0.03, "r²SCAN+rVV10": -0.06, "optB88-vdW": -0.02, "RPBE": 0.17, "range": "0.23 eV, of values near zero (0.04 eV without RPBE)", "signs": "differ, but only by RPBE's"}, "in_rev-vdW-DF2": {"bonded": "no bond to the slab", "bonded_on_the_clean_face": "no bond to the slab", "bonds_to_the_slab_Å": "none, and the nearest contact is 2.14 Å", "own_bonds_Å": {"Si1–H2": 1.49, "Si1–H3": 1.48, "Si1–H4": 1.54, "Si1–H5": 1.49}, "bader_charge_e": 0.12, "bader_charges_e": {"Si1": 2.6, "H2": -0.63, "H3": -0.63, "H4": -0.59, "H5": -0.63}, "work_function_eV": {"the_layer_alone": 6.17, "with_it": 5.83}, "wavenumbers_cm-1": "54 82 90 191 250 287 837 856 865 913 927 1796 2178 2202 2217", "to_the_nearest_spectators_Å": ["Si1–F(l) 3.19", "Si1–F(l) 3.22", "Si1–F(l) 3.32"], "structure_Å": "Si1 0.00 0.00 2.74; H2 -0.50 -1.39 2.93; H3 -0.84 1.00 3.44; H4 -0.11 0.28 1.22; H5 1.44 0.14 3.09; F(l) 1.79 -2.35 1.55; F(l) -0.04 3.01 1.59; F(l) -3.05 0.56 1.56"}, "doubts": ["Some of these results are doubtful; see the notes after them."], "notes_on_the_results": {"doubts": ["On PET-MAD 14 of 56 starts of SiH4* broke up, so it may split where it reaches the slab, as most of those starts put it in a ready hole in the layer. Its state is only the lowest that stayed whole."]}, "run_times": ["a search for a fragment's layers with the learned potential PET-MAD (120 atoms): 4,439 s on 16 vCPUs (AMD EPYC).", "anneals by molecular dynamics, and relaxations with a learned potential, and not DFT (104 atoms): 102 s on one shared H100.", "relaxations with a learned potential, and not DFT, 2 runs (104 to 109 atoms): 1 s each on one shared H100.", "rev-vdW-DF2 relaxation of a slab in our DFT code, 6 runs (104 to 109 atoms): 101 to 323 s each on 16 vCPUs (AMD EPYC, Intel Xeon).", "rev-vdW-DF2 single point on a slab in our DFT code, with a search for lower electronic states, 3 runs (104 to 109 atoms): 52 to 448 s each on 16 vCPUs (AMD EPYC, Intel Xeon).", "a search for a fragment's poses with the learned potential PET-MAD (101 atoms): 230 s on 16 vCPUs (Intel Xeon).", "a search for a fragment's poses among spectators with the learned potential PET-MAD (109 atoms): 553 s on 16 vCPUs (Intel Xeon).", "r²SCAN+rVV10 single point on a slab in our DFT code, with a search for lower electronic states, 2 runs (104 to 109 atoms): 162 to 228 s each on 16 vCPUs (AMD EPYC).", "optB88-vdW single point on a slab in our DFT code, with a search for lower electronic states, 2 runs (104 to 109 atoms): 65 to 101 s each on 16 vCPUs (AMD EPYC, Intel Xeon).", "RPBE single point on a slab in our DFT code, with a search for lower electronic states, 2 runs (104 to 109 atoms): 36 to 67 s each on 16 vCPUs (AMD EPYC, Intel Xeon).", "rev-vdW-DF2 force constants of an adsorbate by finite differences in our DFT code (109 atoms): 1,937 s on 16 vCPUs (Intel Xeon)."]}